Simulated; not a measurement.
{"formula": "PtSnSe", "space_group": "Pca2_1", "property": "Bader charges", "method": {"name": "r²SCAN, with Bader's analysis of the density", "program": "our DFT code", "known_error": "In our tests on over 100 crystals, our DFT code's and VASP's mean charges of an element differed by 0.01 e in the median, and by about 0.3 e at most, in perchlorates, where our DFT code's match a calculation with all the electrons."}, "notes": ["A Bader charge is not an oxidation state: in a salt it's usually smaller, and in an alloy it also counts how the atoms share the space.", "Our own script averages the atoms' charges, and gives any maximum of the density on a bond between two like atoms of a non-metal or metalloid to those atoms.", "The values leave out spin–orbit coupling."], "caution": "The crystal's structure or ground state is in some doubt; see the notes after the results.", "structure": {"cell": {"a": 6.319, "b": 6.335, "c": 6.297}, "sites": [["Pt", "4a", 0.0009, 0.2457, 0], ["Sn", "4a", 0.1207, 0.6276, 0.1201], ["Se", "4a", 0.1223, 0.1286, 0.3783]], "relaxed_in": "r²SCAN", "starting_structure": "a calculated one from the Materials Cloud three-dimensional crystals database, as copied in the data set Massive Atomic Diversity"}, "values": {"mean_charges_e": {"Pt": -0.59, "Sn": 1.0, "Se": -0.41}, "mean_basin_volumes_Å3": {"Pt": 21.9, "Sn": 19.0, "Se": 22.1}}, "ground_state": {"method": "r²SCAN", "program": "our DFT code", "energy_above_hull_meV_per_atom": 0, "magnetic_order": "none"}, "notes_on_the_results": {"notes": ["The remaining notes are on the crystal's structure and ground state.", "In r²SCAN, a gap as narrow as this crystal's is often half the real one, or less."]}, "run_times": {"this_property": ["Our DFT code, r²SCAN single point with Bader charges (12 atoms, 150 k-points): 36 s on 4 vCPUs (AMD EPYC)."]}}